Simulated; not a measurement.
{"material": "amorphous SiO₂/largely crystalline HfO₂ with an oxide layer of 75% Ce and 25% Sr", "family": "dipole layers between amorphous silica and largely crystalline hafnia", "design": {"dopant": "Sr", "codopant": "Ce", "share": 75}, "added_cations_1e14_per_cm2": {"Ce": 5.44, "Sr": 1.81}, "method": "Learned potentials made this structure. NEP89 quenched the two films, and PET-MAD relaxed them, and then, with every mass set to 25 u, melted the middle of the stack at 5000 K, held it at 3200 K for 4.5 ps, cooled it to 1400 K in 9 ps and then to 100 K, and relaxed it. r²SCAN at 500 eV (PAW, Γ point, dipole correction) then relaxed it for up to 12 steps, towards 0.12 eV/Å. Atoms tagged 0 stayed where the potentials put them, and those tagged 2 moved as one body. The undoped stacks' and crystalline oxides' values were calculated beforehand in the DFT code, with the same PAW files. A threshold shift is the vacuum step of a blank, which is the same stack with a layer of HfO₂, less this stack's.", "check_against_measurements": "This method missed its check: for six elements, differences between mean shifts were 0.32 V off, where 0.25 was allowed and predicting no change gives 0.44. That supports a large change's direction, and not its size. The other quantities are unchecked. No measured shift was compared for Ce. Measured with Sr alone, in other stacks: the most negative of five caps of unknown dose (Kirsch et al., Applied Physics Letters, 2008), whose shifts were 0.25 to 0.6 V in size (Sivasubramani et al., VLSI Symposium 2007).", "limits": "There is no silicon channel, gate metal or fixed charge, and the layer was put at the interface by hand. The potentials have no explicit long-range electrostatics. PET-MAD's energies favour large dipoles more than r²SCAN's do, so it probably exaggerates differences between layers. The slab's free faces can set its gap. The melt's height is fixed by an assumed volume for each oxide, which the added thickness mostly repeats.", "note": "This is one small glass. Its step scatters from glass to glass by 0.6 to 1.2 V, depending on the layer, so only the mean of many is a prediction. A state's shares are as the DFT code divides it among the atoms, and another division would give other shares.", "zero_of_the_shifts": "The blank only adds HfO₂ to HfO₂, which should shift nothing, yet its vacuum step lies 0.26 ± 0.05 V from that of the stack with no layer, for an unknown cause. So the zero of these shifts is unsure by about that much, and those from the blank were mostly more negative than the measured ones.", "threshold_shift_of_all_cells_V": {"mean": -0.599, "standard_error": 0.063, "cells": 122, "mean_from_the_stack_with_no_layer": -0.347}, "r2SCAN": {"vacuum_step_hafnia_less_silica_eV": -1.391, "slab_gap_eV": 1.362, "highest_filled_state_shares": {"O": 0.86, "Si": 0.01, "Hf": 0.03, "Sr": 0.0, "Ce": 0.1}, "lowest_empty_state_shares": {"O": 0.03, "Si": 0.0, "Hf": 0.0, "Sr": 0.0, "Ce": 0.97}, "threshold_shift_V": -0.289, "largest_force_left_eV_per_angstrom": 0.284, "dopants": {"Ce": {"effective_coordination_number": 4.63, "oxygen_bond_angstrom": 2.206, "share_of_its_oxygens_on_Si": 0.7, "share_of_its_oxygens_on_Hf": 0.3}, "Sr": {"effective_coordination_number": 5.92, "oxygen_bond_angstrom": 2.535, "share_of_its_oxygens_on_Si": 0.64, "share_of_its_oxygens_on_Hf": 0.43}}, "Si_O_Si_bridges": 37, "oxygens_on_one_Si": 22, "O_O_bonds": 0}, "structure_from_the_learned_potentials": {"cell_angstrom": [10.5, 10.5, 30.0], "elements": "O O Si O O Si O Si Si O O O Si O O O O O O O O O O Si O O O O O Si Si O Si Si O O O O Si O O O O Si Si O Si Si Si O O Si Si O Si O O O Si O O O Si O Si O O Si O O O Si O O Hf O O O Hf O Hf O O O O O O Hf O O Hf O O O O O Hf O Hf O Hf O Hf O Hf Hf O Hf Hf Hf O Hf O O Hf O O Hf O Hf O Hf O O O O O O O O Hf Hf O Hf O O O O Hf O Hf O O O Sr O O O Ce Sr Ce Ce Ce O Ce O O O O O O O Ce O O O", "tags": "1011100100000111101111000110011001011110001000101000001011010010000110101212212112111221121111211222112222122221212121221122122111121112222112121111111111111111111111", "positions_angstrom": [[7.211, 7.862, 12.022], [4.267, 9.809, 9.074], [1.235, 4.74, 10.738], [8.421, 8.075, 17.304], [0.005, 1.7, 12.56], [1.011, 0.326, 7.027], [6.202, 9.382, 7.154], [8.513, 7.532, 15.804], [4.406, 6.244, 7.495], [1.91, 1.123, 5.925], [3.037, 5.492, 7.886], [6.726, 3.792, 5.466], [10.164, 8.204, 6.914], [1.06, 6.307, 10.287], [5.215, 7.331, 16.797], [6.743, 10.284, 12.983], [10.345, 4.24, 11.44], [7.624, 4.59, 7.884], [2.843, 5.942, 18.445], [3.583, 6.772, 12.951], [2.339, 9.19, 10.858], [3.158, 1.077, 10.493], [8.337, 10.475, 8.144], [10.288, 6.881, 9.456], [7.386, 8.302, 9.193], [1.65, 3.826, 9.511], [5.407, 8.294, 14.01], [5.408, 3.419, 7.748], [9.9, 5.67, 8.45], [7.606, 1.206, 16.381], [6.779, 8.725, 13.395], [10.489, 1.35, 7.732], [3.357, 1.663, 6.452], [2.529, 5.543, 13.061], [8.288, 2.269, 6.812], [2.464, 4.606, 11.753], [1.158, 6.348, 13.263], [4.044, 2.261, 15.161], [8.074, 8.357, 10.694], [9.252, 4.658, 5.962], [2.946, 2.609, 7.733], [0.332, 9.541, 6.301], [3.163, 0.066, 13.824], [2.288, 4.052, 8.061], [7.985, 3.82, 6.494], [8.599, 2.178, 9.448], [7.463, 2.503, 10.567], [4.647, 9.438, 7.533], [2.781, 10.216, 9.667], [0.233, 6.815, 6.279], [1.908, 10.267, 8.251], [6.268, 4.406, 8.737], [8.918, 1.454, 8.051], [4.84, 5.424, 6.13], [2.945, 0.928, 15.192], [10.433, 8.205, 8.528], [3.554, 0.359, 16.594], [6.634, 3.87, 10.192], [7.622, 9.087, 7.807], [9.186, 7.132, 10.629], [4.16, 0.255, 6.68], [5.475, 5.844, 8.704], [9.765, 3.119, 12.499], [4.175, 7.852, 7.286], [10.364, 5.351, 6.917], [8.543, 8.26, 6.755], [1.026, 4.237, 7.06], [4.432, 3.545, 14.156], [8.101, 8.492, 14.443], [4.233, 2.712, 5.536], [8.234, 2.744, 11.985], [5.255, 3.833, 6.151], [7.559, 6.256, 15.453], [6.638, 0.814, 24.474], [6.609, 2.412, 20.403], [6.641, 4.313, 24.484], [1.387, 0.812, 24.474], [6.017, 2.907, 18.619], [2.682, 9.554, 24.105], [0.212, 9.102, 13.289], [9.685, 4.288, 19.203], [9.408, 2.561, 22.715], [2.63, 7.916, 20.335], [10.037, 9.685, 19.302], [5.657, 4.318, 20.852], [9.079, 7.813, 24.526], [6.686, 6.06, 22.522], [4.858, 1.964, 17.144], [2.627, 7.445, 15.705], [6.683, 9.563, 22.517], [1.701, 6.096, 20.275], [0.312, 0.957, 20.914], [2.779, 4.269, 20.453], [1.081, 4.541, 16.372], [6.687, 2.57, 22.52], [3.445, 2.534, 18.65], [1.206, 6.572, 16.769], [1.435, 6.058, 22.522], [2.685, 2.557, 24.108], [6.639, 7.814, 24.475], [6.506, 9.555, 20.535], [8.523, 2.872, 20.059], [7.934, 9.56, 24.1], [4.155, 9.556, 22.715], [0.021, 0.811, 23.0], [7.935, 2.559, 24.104], [7.655, 0.553, 19.896], [7.935, 6.06, 24.107], [2.683, 6.055, 24.11], [0.02, 7.81, 23.001], [3.828, 7.807, 24.532], [9.482, 1.084, 19.296], [3.833, 4.306, 24.534], [5.647, 4.514, 14.537], [5.269, 7.808, 23.004], [0.119, 7.629, 20.843], [4.157, 6.058, 22.721], [9.541, 7.718, 18.976], [1.386, 7.807, 24.477], [0.024, 4.311, 23.005], [0.245, 4.477, 20.888], [1.977, 2.296, 20.154], [9.079, 0.808, 24.525], [9.406, 9.562, 22.709], [1.002, 8.164, 18.03], [3.827, 0.802, 24.528], [1.437, 2.567, 22.521], [6.359, 1.349, 10.672], [1.453, 1.514, 15.369], [5.408, 7.855, 20.849], [6.671, 6.26, 20.381], [5.274, 4.31, 23.008], [5.804, 5.736, 18.718], [4.17, 4.486, 18.918], [5.389, 0.797, 20.899], [4.159, 2.56, 22.721], [1.433, 9.558, 22.518], [9.082, 4.308, 24.528], [5.268, 0.808, 23.002], [2.56, 0.366, 19.825], [1.335, 9.428, 20.391], [1.39, 4.31, 24.483], [8.396, 5.799, 19.537], [9.407, 6.06, 22.718], [9.314, 6.222, 13.233], [4.642, 4.136, 16.925], [0.269, 5.958, 18.692], [6.334, 0.443, 17.069], [9.129, 0.12, 13.072], [3.493, 8.64, 17.896], [4.674, 6.596, 15.131], [2.12, 8.559, 12.994], [6.824, 4.682, 16.851], [10.056, 7.028, 15.599], [4.72, 0.873, 11.921], [9.705, 3.838, 13.942], [8.78, 9.738, 11.086], [6.771, 2.611, 16.101], [8.897, 1.395, 17.386], [3.107, 4.543, 14.222], [8.455, 0.885, 15.016], [7.813, 8.144, 20.091], [10.461, 2.961, 15.969], [8.928, 4.158, 17.256], [0.474, 2.578, 18.79], [4.624, 2.779, 12.747]]}, "structure_after_r2SCAN": {"cell_angstrom": [10.5, 10.5, 30.0], "elements": "O O Si O O Si O Si Si O O O Si O O O O O O O O O O Si O O O O O Si Si O Si Si O O O O Si O O O O Si Si O Si Si Si O O Si Si O Si O O O Si O O O Si O Si O O Si O O O Si O O Hf O O O Hf O Hf O O O O O O Hf O O Hf O O O O O Hf O Hf O Hf O Hf O Hf Hf O Hf Hf Hf O Hf O O Hf O O Hf O Hf O Hf O O O O O O O O Hf Hf O Hf O O O O Hf O Hf O O O Sr O O O Ce Sr Ce Ce Ce O Ce O O O O O O O Ce O O O", "tags": "1011100100000111101111000110011001011110001000101000001011010010000110101212212112111221121111211222112222122221212121221122122111121112222112121111111111111111111111", "positions_angstrom": [[7.076, 7.932, 11.87], [4.267, 9.809, 9.074], [1.164, 4.721, 10.722], [8.444, 8.475, 17.011], [-0.028, 1.836, 12.751], [1.011, 0.326, 7.027], [6.202, 9.382, 7.154], [8.381, 7.808, 15.574], [4.406, 6.244, 7.495], [1.91, 1.123, 5.925], [3.037, 5.492, 7.886], [6.726, 3.792, 5.466], [10.164, 8.204, 6.914], [1.044, 6.301, 10.3], [5.239, 7.869, 16.424], [6.716, 10.461, 12.752], [10.241, 4.252, 11.391], [7.624, 4.59, 7.884], [3.122, 6.532, 18.262], [3.531, 6.878, 12.707], [2.36, 9.271, 10.872], [3.138, 1.145, 10.418], [8.337, 10.475, 8.144], [10.288, 6.881, 9.456], [7.386, 8.302, 9.193], [1.639, 3.819, 9.51], [5.186, 8.586, 13.647], [5.408, 3.419, 7.748], [9.9, 5.67, 8.45], [7.536, 1.288, 16.459], [6.641, 8.907, 13.146], [10.489, 1.35, 7.732], [3.357, 1.663, 6.452], [2.508, 5.66, 12.986], [8.288, 2.269, 6.812], [2.335, 4.588, 11.802], [1.139, 6.426, 13.333], [4.079, 2.552, 15.091], [8.083, 8.402, 10.659], [9.252, 4.658, 5.962], [2.946, 2.609, 7.733], [0.332, 9.541, 6.301], [3.214, 0.339, 13.768], [2.288, 4.052, 8.061], [7.985, 3.82, 6.494], [8.599, 2.178, 9.448], [7.432, 2.493, 10.53], [4.647, 9.438, 7.533], [2.785, 10.251, 9.648], [0.233, 6.815, 6.279], [1.908, 10.267, 8.251], [6.268, 4.406, 8.737], [8.918, 1.454, 8.051], [4.84, 5.424, 6.13], [3.007, 1.229, 15.106], [10.433, 8.205, 8.528], [3.637, 0.68, 16.513], [6.667, 3.906, 10.199], [7.622, 9.087, 7.807], [9.175, 7.151, 10.617], [4.16, 0.255, 6.68], [5.475, 5.844, 8.704], [9.657, 3.186, 12.512], [4.175, 7.852, 7.286], [10.364, 5.351, 6.917], [8.543, 8.26, 6.755], [1.026, 4.237, 7.06], [4.548, 3.741, 14.012], [7.961, 8.662, 14.17], [4.233, 2.712, 5.536], [8.182, 2.664, 11.974], [5.255, 3.833, 6.151], [7.382, 6.556, 15.284], [6.787, 1.449, 24.16], [6.79, 3.028, 20.176], [6.79, 4.948, 24.17], [1.536, 1.447, 24.161], [6.041, 3.407, 18.41], [2.831, 10.189, 23.792], [0.267, 9.296, 13.342], [9.845, 4.928, 18.902], [9.557, 3.196, 22.401], [2.729, 8.6, 19.888], [10.336, 10.313, 18.936], [5.818, 4.956, 20.542], [9.228, 8.448, 24.213], [6.835, 6.695, 22.209], [4.821, 2.31, 17.121], [2.64, 7.792, 15.281], [6.832, 10.198, 22.203], [1.899, 6.704, 19.976], [0.437, 1.617, 20.641], [3.005, 4.905, 20.259], [1.208, 4.923, 16.163], [6.836, 3.205, 22.207], [3.451, 3.182, 18.386], [1.1, 7.0, 16.27], [1.584, 6.693, 22.209], [2.834, 3.192, 23.795], [6.788, 8.45, 24.162], [6.613, 10.23, 20.085], [8.628, 3.536, 19.661], [8.083, 10.195, 23.787], [4.304, 10.191, 22.401], [0.17, 1.446, 22.687], [8.084, 3.194, 23.791], [7.974, 1.194, 20.084], [8.084, 6.695, 23.794], [2.832, 6.69, 23.796], [0.169, 8.445, 22.688], [3.977, 8.442, 24.219], [9.609, 1.674, 19.098], [3.982, 4.941, 24.221], [5.815, 4.666, 14.328], [5.418, 8.443, 22.691], [0.293, 8.266, 20.508], [4.306, 6.693, 22.408], [9.741, 8.344, 18.634], [1.535, 8.442, 24.164], [0.172, 4.946, 22.691], [0.491, 4.971, 20.544], [2.038, 3.027, 19.95], [9.228, 1.443, 24.212], [9.555, 10.197, 22.396], [0.888, 8.652, 17.322], [3.976, 1.437, 24.214], [1.586, 3.202, 22.208], [6.287, 1.383, 10.52], [1.512, 1.775, 15.339], [5.59, 8.488, 20.531], [6.87, 6.924, 20.021], [5.423, 4.945, 22.695], [6.125, 6.2, 18.352], [4.391, 5.047, 18.716], [5.527, 1.449, 20.561], [4.308, 3.195, 22.408], [1.582, 10.194, 22.205], [9.232, 4.944, 24.215], [5.418, 1.443, 22.689], [2.73, 1.12, 19.741], [1.523, 10.146, 20.157], [1.539, 4.945, 24.169], [8.695, 6.478, 19.412], [9.556, 6.696, 22.405], [9.24, 6.315, 13.063], [4.753, 4.593, 16.677], [0.517, 6.529, 18.363], [6.405, 0.713, 17.574], [9.106, 0.182, 13.142], [3.513, 8.96, 17.567], [4.76, 6.817, 14.934], [2.191, 8.684, 13.03], [6.919, 4.792, 16.554], [9.876, 7.222, 15.268], [4.688, 0.971, 11.851], [9.509, 4.004, 13.898], [8.83, 9.728, 11.134], [6.633, 2.589, 15.978], [8.907, 1.824, 17.21], [3.251, 4.764, 14.134], [8.171, 0.628, 15.122], [7.928, 8.836, 19.619], [10.586, 3.306, 15.885], [9.055, 4.634, 16.986], [0.552, 3.146, 18.468], [4.674, 2.915, 12.639]]}, "run_times": ["melt and quench of 2 cells with the learned potential PET-MAD, 64 runs (166 atoms): 2,033 to 5,588 s each on 4 vCPUs (AMD EPYC, Intel Xeon).", "r²SCAN relaxation, 128 runs (166 atoms): 487 to 14,001 s each on 16 vCPUs (AMD EPYC, Intel Xeon).", "HSE06 single point, 4 runs (166 atoms): 531 to 1,068 s each on 16 vCPUs (AMD EPYC, Intel Xeon)."]}